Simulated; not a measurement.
{"formula": "CaSiTeO6", "space_group": "P312", "property": "quasiparticle band gap", "method": {"name": "G₀W₀ from r²SCAN, without phonons or spin–orbit coupling, but for the values that name the coupling", "program": "dft", "known_error": "In our tests on 25 oxides such as SnO₂, CaO and LaAlO₃, G₀W₀ from r²SCAN missed 12 measured band gaps by 0.4 eV on average, either way, and lay 0.3 above 13 edges of absorption."}, "notes": ["Those differ slightly, which adds to the error of any difference between the runs, and can by itself fail a check.", "For the gap with spin–orbit coupling, each band edge is moved as the coupling moves it in r²SCAN.", "Excitons absorb light below this gap: by some tens of meV in a covalent semiconductor, by up to several tenths of an eV in an oxide, and by 1 to 4 eV where molecular ions or separate groups, such as NO₂⁻ or VO₄³⁻, hold them.", "The DFT code gives the quasiparticle levels, and our own scripts extrapolate them in plane waves and k-points and interpolate them onto a denser mesh of k-points.", "Coordinates of k are in the reciprocal axes of the conventional cell."], "values": {"band_gap_eV": 6.6, "gap_type": "indirect", "valence_top_at": "near k = (0.67, −0.33, 0.22)", "conduction_bottom_at": "Γ", "least_direct_gap_eV": 6.9, "least_direct_gap_at": "Γ", "numerical_error_eV": 0.07, "quasiparticle_weight_at_valence_top": 0.79, "quasiparticle_weight_at_conduction_bottom": 0.84, "gap_between_the_same_states_in_r²SCAN_eV": 4.29, "gap_between_the_same_states_with_bare_exchange_eV": 14.3, "band_gap_with_spin_orbit_eV": 6.61, "least_direct_gap_with_spin_orbit_eV": 6.9}, "structure": {"cell": {"a": 4.921, "c": 5.077}, "sites": [["Ca", "1a", 0, 0, 0], ["Si", "1d", "1/3", "2/3", 0.5], ["Te", "1f", "2/3", "1/3", 0.5], ["O", "6l", 0.019, 0.3848, 0.7034]], "relaxed_in": "r²SCAN", "starting_structure": "a calculated one, made by putting other elements into a structure from the Materials Project or the Crystallography Open Database and relaxing it with the learned potential PET-OMat"}, "ground_state": {"method": "r²SCAN", "program": "dft", "energy_above_hull_meV_per_atom": 10, "band_gap_eV": 4.29, "band_gap_with_spin_orbit_eV": 4.29, "magnetic_order": "none"}, "notes_on_the_results": {"notes": ["On 64 k-points, with the screening and the empty bands cut off at 100 eV, G₀W₀'s gap is an unconverged 6.43 eV. Extrapolating the mesh, from 24 and 64 points, changes that by −0.01 eV. Extrapolating the basis, by runs with harder PAW files and cutoffs of up to 260 eV on a coarser mesh, and by a remainder that is fitted to higher cutoffs in small cells, changes it by +0.18 eV. An edge lies between the mesh's points, where the correction is interpolated. The numerical error is about ±0.07 eV, mostly from the basis.", "Spin–orbit coupling changes r²SCAN's gap by under 0.02 eV."]}, "run_times": {"this_property": ["G₀W₀@r²SCAN quasiparticle energies with their ground state, 3 runs (9 atoms, 275 bands, 100 eV screening cutoff): from 8 s (2×2×2 k-mesh) to 31 s (4×4×4 k-mesh) on 4 vCPUs (AMD EPYC), summing to 54 s.", "G₀W₀@r²SCAN quasiparticle energies with their ground state, 3 runs (9 atoms, 2×2×2 k-mesh): from 26 s (293 bands, 105 eV screening cutoff) to 3.8 min (1,047 bands, 260 eV screening cutoff) on 4 vCPUs (AMD EPYC), summing to 5.2 min.", "r²SCAN single point with band energies, 2 runs (9 atoms, 96 k-points): 3 s (bands at 3 k-points) and 5 s (bands at 12 k-points) on 4 vCPUs (Intel Xeon 6975P-C).", "r²SCAN+SOC single point with band energies (9 atoms, 96 k-points, with a search for the band edges over many further k-points): 17 s on 4 vCPUs (AMD EPYC 9R45).", "Together these used 26 vCPU-minutes."]}}